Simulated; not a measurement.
{"series": "Ions by the loss of CO from Ru(C2H4)(CO)ₙ, in the gas", "what_changes": "the number of CO ligands, n", "about": "These values are gathered from the members' own records, and the series may have further members that aren't given here. A pair of members is compared in the methods that have both. The methods disagree on it if two put it in opposite orders, each by more than any stated margin, and it's otherwise too close to tell if one is within that margin. Signs are counted likewise. A percentage is null where the mean size is within the margin. Agreement between methods doesn't show that they're right.", "quantities": [{"quantity": "the threshold at 0 K of dissociative ionisation, in eV", "methods_and_checks": ["A threshold is the least energy that an electron has to bring for the parts at rest, with no barrier or resonance calculated, and a negative one means that the step gives out energy. Single points in PySCF, in a triple-zeta basis with diffuse functions (quadruple zeta for CCSD(T)), on ωB97X-D3(BJ) structures, with a shared spin–orbit shift and, unless the value is vertical, zero-point energy. A member may never have been made. Each ion has the lowest form that any start reached. Other isomers weren't searched for, and may lie lower. The check that follows covers only the members that are marked as within it. On 16 measured thresholds of dissociative ionisation (of halomethanes, three hydrides and three carbonyls), ωB97M-V is off by a mean of 0.25 eV (2.1%), which passes the limit of 3% that was set beforehand, as do its trends."], "members": [{"member": "e⁻ + Ru(C2H4)(CO) → Ru(C2H4)⁺ + CO + 2 e⁻", "note": "ωB97M-V is 0.54 eV from CCSD(T) for this value, so the main value is unsure. CCSD(T) is unsure, since its triples move it by 0.85 eV for this value. Its own record has more doubts.", "ωB97M-V": 8.38, "PBE0-D3(BJ)": 8.84, "r²SCAN-D4": 9.23, "B2GP-PLYP-D3(BJ)": 9.15, "CCSD(T)": 8.92}, {"member": "e⁻ + Ru(C2H4)(CO)2 → Ru(C2H4)(CO)⁺ + CO + 2 e⁻", "note": "ωB97M-V is 0.40 eV from CCSD(T) for this value, so the main value is unsure.", "ωB97M-V": 8.52, "PBE0-D3(BJ)": 8.95, "r²SCAN-D4": 9.18, "B2GP-PLYP-D3(BJ)": 9.25, "CCSD(T)": 8.92}, {"member": "e⁻ + Ru(C2H4)(CO)3 → Ru(C2H4)(CO)2⁺ + CO + 2 e⁻", "note": "ωB97M-V lies 0.48 eV outside the other functionals' range for this value, so the main value is unsure. In smaller compounds of transition metals where it did so, CCSD(T) usually lay towards the others.", "ωB97M-V": 8.42, "PBE0-D3(BJ)": 8.9, "r²SCAN-D4": 9.16, "B2GP-PLYP-D3(BJ)": 9.23}, {"member": "e⁻ + Ru(C2H4)(CO)4 → Ru(C2H4)(CO)3⁺ + CO + 2 e⁻", "note": "ωB97M-V lies 0.40 eV outside the other functionals' range for this value, so the main value is unsure. In smaller compounds of transition metals where it did so, CCSD(T) usually lay towards the others.", "ωB97M-V": 8.38, "PBE0-D3(BJ)": 8.78, "r²SCAN-D4": 9.03, "B2GP-PLYP-D3(BJ)": 9.07}], "agreement": {"margin": 0.05, "all methods": {"on_each_member's_sign": {"agree": 4, "disagree": 0}, "on_each_pair's_order": {"agree": 1, "disagree": 1, "too_close_to_tell": 4}}, "PBE0-D3(BJ) against ωB97M-V": {"on_each_member's_sign": {"agree": 4, "disagree": 0}, "on_each_pair's_order": {"agree": 2, "disagree": 0, "too_close_to_tell": 4}, "mean_difference": 0.442, "mean_absolute_difference_as_percent_of_the_mean_size": 5.3, "mean_absolute_difference_in_changes_between_members_as_percent_of_their_mean_size": 58.7}, "r²SCAN-D4 against ωB97M-V": {"on_each_member's_sign": {"agree": 4, "disagree": 0}, "on_each_pair's_order": {"agree": 1, "disagree": 0, "too_close_to_tell": 5}, "mean_difference": 0.725, "mean_absolute_difference_as_percent_of_the_mean_size": 8.6, "mean_absolute_difference_in_changes_between_members_as_percent_of_their_mean_size": 147.8}, "B2GP-PLYP-D3(BJ) against ωB97M-V": {"on_each_member's_sign": {"agree": 4, "disagree": 0}, "on_each_pair's_order": {"agree": 2, "disagree": 0, "too_close_to_tell": 4}, "mean_difference": 0.75, "mean_absolute_difference_as_percent_of_the_mean_size": 8.9, "mean_absolute_difference_in_changes_between_members_as_percent_of_their_mean_size": 87.0}, "CCSD(T) against ωB97M-V": {"on_each_member's_sign": {"agree": 2, "disagree": 0}, "on_each_pair's_order": {"agree": 0, "disagree": 0, "too_close_to_tell": 1}, "mean_difference": 0.47, "mean_absolute_difference_as_percent_of_the_mean_size": 5.6, "mean_absolute_difference_in_changes_between_members_as_percent_of_their_mean_size": 100.0}}}, {"quantity": "the threshold at 0 K of dissociative attachment, with the electron on what remains, in eV", "methods_and_checks": ["A threshold is the least energy that an electron has to bring for the parts at rest, with no barrier or resonance calculated, and a negative one means that the step gives out energy. Single points in PySCF, in a triple-zeta basis with diffuse functions (quadruple zeta for CCSD(T)), on ωB97X-D3(BJ) structures, with a shared spin–orbit shift and, unless the value is vertical, zero-point energy. A member may never have been made. Each ion has the lowest form that any start reached. Other isomers weren't searched for, and may lie lower. Thresholds of attachment aren't checked against measurements."], "members": [{"member": "e⁻ + Ru(C2H4)(CO) → Ru(C2H4)⁻ + CO", "note": "The triplet of Ru(C2H4)(CO) lies too close to its singlet to be sure of its spin. In ωB97M-V, Ru(C2H4)⁻ is a mixture of spins (⟨S²⟩ is 1.46, against 0.75 for a pure doublet), and no energy is corrected for that.", "ωB97M-V": 1.27, "PBE0-D3(BJ)": 1.61, "r²SCAN-D4": 1.75, "B2GP-PLYP-D3(BJ)": 1.97, "CCSD(T)": 1.54}, {"member": "e⁻ + Ru(C2H4)(CO)2 → Ru(C2H4)(CO)⁻ + CO", "note": "In the reference determinant of B2GP-PLYP-D3(BJ), Ru(C2H4)(CO)⁻ is a mixture of spins (⟨S²⟩ is 0.95, against 0.75 for a pure doublet), which makes B2GP-PLYP-D3(BJ) less sure.", "ωB97M-V": 0.62, "PBE0-D3(BJ)": 0.9, "r²SCAN-D4": 0.97, "B2GP-PLYP-D3(BJ)": 0.9, "CCSD(T)": 0.62}, {"member": "e⁻ + Ru(C2H4)(CO)3 → Ru(C2H4)(CO)2⁻ + CO", "ωB97M-V": -0.05, "PBE0-D3(BJ)": 0.14, "r²SCAN-D4": 0.19, "B2GP-PLYP-D3(BJ)": 0.18}, {"member": "e⁻ + Ru(C2H4)(CO)4 → Ru(C2H4)(CO)3⁻ + CO", "ωB97M-V": -0.12, "PBE0-D3(BJ)": -0.17, "r²SCAN-D4": -0.25, "B2GP-PLYP-D3(BJ)": -0.25}], "agreement": {"margin": 0.05, "all methods": {"on_each_member's_sign": {"agree": 3, "disagree": 0, "too_close_to_tell": 1}, "on_each_pair's_order": {"agree": 6, "disagree": 0}}, "PBE0-D3(BJ) against ωB97M-V": {"on_each_member's_sign": {"agree": 3, "disagree": 0, "too_close_to_tell": 1}, "on_each_pair's_order": {"agree": 6, "disagree": 0}, "mean_difference": 0.19, "mean_absolute_difference_as_percent_of_the_mean_size": 41.7, "mean_absolute_difference_in_changes_between_members_as_percent_of_their_mean_size": 26.0}, "r²SCAN-D4 against ωB97M-V": {"on_each_member's_sign": {"agree": 3, "disagree": 0, "too_close_to_tell": 1}, "on_each_pair's_order": {"agree": 6, "disagree": 0}, "mean_difference": 0.235, "mean_absolute_difference_as_percent_of_the_mean_size": 58.3, "mean_absolute_difference_in_changes_between_members_as_percent_of_their_mean_size": 40.1}, "B2GP-PLYP-D3(BJ) against ωB97M-V": {"on_each_member's_sign": {"agree": 3, "disagree": 0, "too_close_to_tell": 1}, "on_each_pair's_order": {"agree": 6, "disagree": 0}, "mean_difference": 0.27, "mean_absolute_difference_as_percent_of_the_mean_size": 65.0, "mean_absolute_difference_in_changes_between_members_as_percent_of_their_mean_size": 52.5}, "CCSD(T) against ωB97M-V": {"on_each_member's_sign": {"agree": 2, "disagree": 0}, "on_each_pair's_order": {"agree": 1, "disagree": 0}, "mean_difference": 0.135, "mean_absolute_difference_as_percent_of_the_mean_size": 14.3, "mean_absolute_difference_in_changes_between_members_as_percent_of_their_mean_size": 41.5}}}]}